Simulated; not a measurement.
{"formula": "Sc3S4", "space_group": "C2/m", "property": "dilute substitutional solute", "of": {"solute": "Mn"}, "method": {"name": "r²SCAN supercell, relaxed in a fixed cell and corrected for its strain", "program": "dft", "known_error": "In pure non-magnetic metals, plain r²SCAN missed 22 measured heats of solution by 0.13 eV on average and up to 0.5, 32 changes of volume by 0.6 Å³ and up to 3.8, with transition metals' the worst, and 18 bindings with a vacancy by 0.07 eV and up to 0.2, and all three heats at saturation were 0.3 to 0.7 eV too high; no compound was checked."}, "notes": ["One atom of Mn took the place of one of Sc or S in a supercell of 56 atoms that repeats every 9.8 Å, and the atoms were relaxed in the fixed cell. Each of four unlike sites was calculated.", "An element's sites are numbered in the order in which the structure lists them."], "structure": {"cell": {"a": 12.216, "b": 3.68, "c": 6.402, "beta": 101.36}, "sites": [["Sc", "2a", 0, 0, 0], ["Sc", "4i", 0.245, 0, 0.742], ["S", "4i", 0.1302, 0, 0.3652], ["S", "4i", 0.3754, 0, 0.1214]], "relaxed_in": "r²SCAN", "starting_structure": "a guess, made by putting other elements into another crystal's structure, and relaxing or resizing it with learned potentials"}, "values": {"replaces": "Sc", "site": ["Sc", "2a", 0, 0, 0], "heat_of_solution_from_its_element_eV": -0.15, "chemical_potential_of_the_replaced_atom_for_that_heat_from_its_element_eV": -2.62, "heat_of_solution_at_saturation_eV": 0.27, "change_of_volume_Å3_per_solute_atom": 1.0, "solute_moment_μB": 4.3}, "ground_state": {"method": "r²SCAN", "program": "dft", "energy_above_hull_meV_per_atom": 0, "magnetic_order": "none"}, "notes_on_the_results": {"notes": ["Its heat of solution on Sc1 is −0.15 eV, counted from antiferromagnetic δ-Mn (space group Im-3m, lower in r²SCAN than its usual form), so dissolving it gives off heat. That is for the growth of the host that favours the solute most, with a chemical potential, counted from the element at 0 K, of −2.62 eV for Sc, in equilibrium with solid Sc₂S₃ from the Materials Project. The heat would be −0.06 eV on Sc2, 2.65 eV on S2 and 2.76 eV on S1, in the growth that favours each. So those differences needn't be site preferences. The Mn prefers the site of Sc1 to that of S2 by 3.17 eV where the host is grown poorest in Sc, and the site of Sc1 to that of S2 by 2.30 eV where it is poorest in S. At saturation the heat on Sc1 is 0.27 eV, with chemical potentials, counted from the elements at 0 K, of −0.04 eV for Mn and −2.24 eV for Sc, in equilibrium with solid MnSc₂S₄ from the Materials Project. The higher the heat at saturation, the less dissolves.", "With the Mn on Sc1, relaxing moves the nearest atoms: 6 S by under 0.01 Å. The Mn stays on the site, and as nearest neighbours has 6 S at 2.54 to 2.60 Å. By the cell's stress and the host's bulk modulus, each atom of Mn would swell the crystal by 1.0 Å³, or 5% of a mean atom's volume. The Mn has a moment of 4.29 μB. A real solute's may fluctuate or be screened, which this calculation can't show, and its size and heat depend on it. The cell has a net moment of 4.64 μB, along the solute's.", "On Sc2 the Mn would change the volume by +0.9 Å³, has a moment of 4.27 μB, and has 6 S at 2.51 to 2.68 Å. On S2 it would change the volume by −6.6 Å³, ends 1.92 Å off the site, has a moment of 4.23 μB, and has 4 S at 2.60 to 2.74 Å. On S1 it would change the volume by −6.5 Å³, ends 1.96 Å off the site, has a moment of 4.27 μB, and has 4 S at 2.61 to 2.73 Å.", "No site between the atoms was calculated. Each cell was relaxed again after the Mn had been pushed 0.3 Å off its place, so that no symmetry could hold it. That lowered the cell's energy by 0.15 eV for the lone Mn on S1, and the results above are for that form. A lower form may still have been missed. Zero-point motion and the entropy of vibrations are left out."]}, "run_times": {"this_property": ["Choice of a supercell: 3 s on 16 vCPUs (AMD EPYC).", "r²SCAN single point, 13 runs: from 15 s (7 atoms, 1,176 k-points) to 9.1 min (56 atoms, 147 k-points, spin-polarised) on 16 vCPUs, summing to 31 min.", "r²SCAN relaxation in a fixed cell, 17 runs (56 atoms, 18 k-points): from 20 s (4 steps) to 2.6 min (spin-polarised, 10 steps) on 16 vCPUs, summing to 20 min.", "Together these used 14 vCPU-hours.", "Its runs, timed or not, include those on the perfect crystal, but not any shared ones behind its elements' energies and its competing phases."]}}